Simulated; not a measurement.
{"formula": "Sb2Te3", "space_group": "R-3m", "property": "a calculation that gave no result", "of": {"calculation": "the electrons' response", "settings": {"functional": "hse06"}}, "method": {"name": "the electrons' response in HSE06, for the crystal as relaxed in r²SCAN+rVV10", "program": "dft"}, "notes": ["The remaining notes are on the crystal's structure and ground state.", "The ground state's two gaps alone don't show whether spin–orbit coupling has inverted the bands.", "Without spin–orbit coupling, a narrow gap in r²SCAN+rVV10 of a compound of Sb, Te, Hg or Tl can be too wide as well as too narrow.", "With spin–orbit coupling a gap in r²SCAN+rVV10 is usually too narrow, unless the bands are inverted, so it needn't be nearer the real one than the gap without."], "caution": "The crystal's structure or ground state is in some doubt; see the notes after the results.", "structure": {"cell": {"a": 4.284, "c": 31}, "sites": [["Sb", "6c", 0, 0, 0.3971], ["Te", "3a", 0, 0, 0], ["Te", "6c", 0, 0, 0.2148]], "relaxed_in": "r²SCAN+rVV10", "starting_structure": "a measured one from the Crystallography Open Database"}, "ground_state": {"method": "r²SCAN+rVV10", "program": "dft", "energy_above_hull_meV_per_atom": 0, "magnetic_order": "none"}, "notes_on_the_results": {"notes": ["It was stopped before it finished.", "The remaining notes are on the crystal's structure and ground state.", "Learned potentials relaxed some other structures of this formula and put them higher, and DFT didn't calculate them, so one may still be lower."]}, "run_times": {"this_calculation": ["HSE06 single point (5 atoms, 50 k-points): 31 s on 16 vCPUs (Intel Xeon).", "HSE06 DFPT permittivity and Born charges with their ground state (5 atoms, 50 k-points): 6.1 min on 16 vCPUs (Intel Xeon).", "HSE06 DFPT permittivity and Born charges with their ground state, unfinished (5 atoms, 256 k-points): 5.0 h on 16 vCPUs (AMD EPYC).", "Together these used 82 vCPU-hours."]}}